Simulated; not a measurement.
{"formula": "MnCrCl6", "space_group": "C2", "property": "band gap", "method": {"name": "HSE06, without phonons or spin–orbit coupling", "program": "dft", "known_error": "In our tests on 44 magnetic insulators of 3d metals, HSE06 missed the measured gap, mostly an edge of absorption, by 0.7 eV on average, and was usually too wide."}, "notes": ["Whether the gap is direct is judged in the zone of the magnetic cell, which is twice as large as the crystal's primitive cell and folds its bands.", "HSE06 can hold up moments and open a false gap in a compound that is really a metal, as many with one d electron or a mixed valence are.", "The remaining notes are on the crystal's structure and ground state.", "r²SCAN+U+rVV10 can choose the wrong magnetic order, or give one to a crystal that really has none."], "structure": {"cell": {"a": 5.949, "b": 10.573, "c": 6.039, "beta": 106.61}, "sites": [["Mn", "2a", 0, 0, 0], ["Cr", "2a", 0, 0.6681, 0], ["Cl", "4c", 0.221, 0.8247, 0.2327], ["Cl", "4c", 0.2429, 0.6554, 0.759], ["Cl", "4c", 0.2493, 0.5079, 0.2259]], "relaxed_in": "r²SCAN+U+rVV10 (U = 1.7 eV on Mn and 1 eV on Cr)", "starting_structure": "a calculated one from the Open Quantum Materials Database"}, "values": {"band_gap_eV": 1.53, "gap_type": "indirect", "least_direct_gap_eV": 1.64, "sizes_of_the_largest_moments_within_atomic_spheres_μB": {"Mn": 3.74, "Cr": 2.72}}, "ground_state": {"method": "r²SCAN+U+rVV10", "program": "dft", "energy_above_hull_meV_per_atom": 13, "band_gap_eV": 0.52, "magnetic_order": "antiferromagnetic"}, "run_times": {"this_property": ["HSE06 single point with band energies (16 atoms, 24 k-points, bands at 3 k-points, spin-polarised): 43 s on 16 vCPUs (AMD EPYC)."]}}